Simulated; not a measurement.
{"case": "Sb in place of Si at the interface of C54-TiSi₂(111) on Si(001)", "method": "The results below are calculated by density functional theory, and not measured. Each follows the name of its functional. The learned potential PET-MAD relaxed 301 starting structures. From its lowest, undistorted sites and displacements of the best, r²SCAN in our DFT code (PAW, 500 eV, Gaussian smearing of 0.1 eV) relaxed 26 to 0.02 eV/Å on a shifted 3×2 k-mesh, and gave the listed sites' values on 6×4. The slab has a dipole correction. Its two ends are held, at the distance that PET-MAD's relaxation or else the clean cell gave, unless r²SCAN's stress across it was over 0.3 GPa and so reset that. HSE06, also in our DFT code, ran on the whole cell at r²SCAN's structures. Its value is its difference from r²SCAN on 3×2, added to r²SCAN's. Taking that on 2×1 instead moves the energies and shifts that are given by up to 0.02 eV. For 4 of HSE06's sites our DFT code warned that a state with a gap or unpaired electrons might lie lower, which wasn't pursued. Band edges are the bulk crystal's in the same functional, placed in the cell by the potential at its atoms. For the lower density, only each region's lowest site, and any undistorted rival of a distorted one, were relaxed again by r²SCAN in a wider cell, with spin where they had it and values on 3×3. The meshes leave a change of under about 0.03 eV between the densities unresolved. A site has spin only where a moment is given. Nothing has spin–orbit coupling.", "check_against_measurements": "This method failed its check against measurements: r²SCAN missed 14 segregation and partition energies at silicides and germanides by 0.46 eV (root mean square), against 0.28 eV for guessing zero, though nearly all of those rest on one study each and about half weren't at equilibrium. Its shifts at the lowest site missed 22 measured changes in the effective barrier, mostly at unknown densities of dopant, by 0.26 eV, against 0.29 eV for guessing no change, and had the right sign for only 11 of the 15 that were 0.1 eV or more. No measurement tested the segregation energy from the semiconductor's interior, which site is lowest, the barriers themselves, or any value in HSE06 or at the lower density.", "numerical_checks": "In 24 cases at contacts, r²SCAN single points in VASP came within 0.08 eV of our DFT code's for one segregation energy each and any shift, and a finer k-mesh moved those by up to 0.04 eV. A longer search found no lower site for that energy but for a form of Se in Si that only a dense sheet can take. A slab thinner by a fifth moved four dopants' energies at one contact by up to 0.07 eV from the semiconductor's interior and 0.13 eV from the metal's.", "limits": "This is one ordered interface at 0 K, with one dopant atom in each cell. It has no steps, dislocations, vacancies, clusters or second phases, which can dominate a real sample, and nothing tests whether so much of the dopant would dissolve.", "interface": "Calculated figures here are r²SCAN's, unless another method is named. C54-TiSi₂ (space group Fddd, with a = 8.23, b = 4.78 and c = 8.52 Å before straining) is laid with its (111) face on Si(001), and its [1 0 −1] direction along the semiconductor's [1 1 0]. The semiconductor has r²SCAN's own lattice, and the contact is strained to fit it, by −2.5% along that direction and +1.2% across it, with a shear strain of 1.3%. That leaves it under a mean compression of 1.7 GPa, which a relaxed film lacks. That stress raises a dopant's energy inside the contact by about 0.05 eV for each 5 Å³ that it adds, and does the opposite for one that shrinks the crystal. This orientation was picked because it fits a small cell, and needn't be the one in which a real film grows. The Si ends in a plane of 6 Si, with 2 bonds between those atoms. The next plane has 1 Si, and the one over it 4 Ti and 3 Si. At the interface, 1 Si lies off the contact's own sites, and is counted with it. The bonds from the semiconductor to the contact, up to 1.2 times the sum of the covalent radii, are 19 Si–Ti of 2.52 to 3.12 Å and 5 Si–Si of 2.36 to 2.57 Å. The slab has 30 Å of the semiconductor under 16 Å of the contact. The contact's far face is held on the strained crystal's sites, and is bare. Hydrogen closes every bond of the semiconductor's far face. The learned potential PET-MAD searched over where each crystal ends and how the two lie, with single atoms of Ti and Si added or removed, and r²SCAN relaxed 10 of its lowest structures. The lowest of those was taken. Short anneals with that potential then found no lower arrangement of the same atoms. The search may have missed a lower structure, and kept only abrupt ones, so any mixing or further reaction of the two crystals is left out. The structure wasn't compared with a measured one.", "definitions": "The segregation energy is that of the cell with Sb on the lowest site found at the interface, less that with it on the lowest found in one side's interior, both in place of Si. It is negative where the dopant prefers the interface, which reaches from about 4.0 Å under the boundary to 3.9 Å over it. The boundary is the height at which Si, below, meets C54-TiSi₂. The energies in sites count from that lowest site at the interface. Every cell is neutral and has one dopant, so in an interior too the dopants form a sheet. Its carriers can pass to the other side, 1 to 2 nm away, so that reference isn't a bulk crystal's at a set Fermi level. The shift is the doped cell's barrier for electrons less the clean cell's, from the electrostatic potential at the deep atoms of each side, so that it includes any band bending in the first 1 to 2 nm. The barrier for holes changes by as much the other way. A barrier lies between the Fermi level and a band edge of bulk Si, and is negative where the Fermi level is in that band. Sb was also tried in place of Ti or as an interstitial, with DFT only where the potential put that near the lowest. Sites that replace different atoms are compared at the chemical potentials that the crystals Si and TiSi₂ set.", "warnings": ["Some of these results are doubtful; see the notes after them."], "dopant_density_in_1e14_per_cm2": 1.12, "segregation_energy_eV": {"from the interior of Si": {"r2SCAN": -1.0, "HSE06": -1.07}, "from the interior of C54-TiSi₂": {"r2SCAN": -1.08, "HSE06": -1.05}}, "electron_barrier_shift_eV": {"r2SCAN": 0.0, "HSE06": -0.01}, "lowest_site_at_the_interface": {"relaxed_in": "r2SCAN", "place": "the first atomic layer of Si", "sort": "in place of Si", "height_over_the_boundary_A": -0.6, "neighbours": "2 Si at 2.56 to 2.66 Å and 3 Ti at 2.75 to 3.02 Å", "replaces_atom": 130, "largest_move_of_another_atom_A": 1.2}, "partition_energy_eV": {"inside C54-TiSi₂ less inside Si": {"r2SCAN": 0.08, "HSE06": -0.02}}, "barriers_eV": {"r2SCAN": {"clean": {"for electrons": 0.34, "for holes": 0.44}, "doped": {"for electrons": 0.34, "for holes": 0.44}}, "HSE06": {"clean": {"for electrons": 0.49, "for holes": 0.66}, "doped": {"for electrons": 0.48, "for holes": 0.67}}}, "at_a_lower_density_in_r2SCAN": {"dopant_density_in_1e14_per_cm2": 0.56, "segregation_energy_eV": {"from the interior of Si": -0.89, "from the interior of C54-TiSi₂": -1.06}, "electron_barrier_shift_eV": 0.0, "neighbours_at_the_interface": "2 Si at 2.56 to 2.67 Å and 3 Ti at 2.74 to 3.03 Å"}, "sites": [{"relaxed_in": "r2SCAN", "place": "the interior of Si", "sort": "in place of Si", "height_over_the_boundary_A": -14.2, "neighbours": "4 Si at 2.56 Å", "replaces_atom": 87, "counts_as_the_interface": false, "energy_eV": {"r2SCAN": 1.0, "HSE06": 1.07}, "raises_the_upper_ends_levels_against_the_lowers_by_eV": {"r2SCAN": 0.4}}, {"relaxed_in": "r2SCAN", "place": "the seventh atomic layer of Si", "sort": "in place of Si", "height_over_the_boundary_A": -8.7, "neighbours": "4 Si at 2.56 to 2.57 Å", "replaces_atom": 91, "counts_as_the_interface": false, "energy_eV": {"r2SCAN": 0.88}, "raises_the_upper_ends_levels_against_the_lowers_by_eV": {"r2SCAN": 0.37}}, {"relaxed_in": "r2SCAN", "place": "the third atomic layer of Si", "sort": "in place of Si", "height_over_the_boundary_A": -3.2, "neighbours": "3 Si at 2.54 to 2.59 Å", "replaces_atom": 128, "largest_move_of_another_atom_A": 0.9, "counts_as_the_interface": true, "energy_eV": {"r2SCAN": 0.42, "HSE06": 0.34}, "electron_barrier_shift_eV": {"r2SCAN": -0.01, "HSE06": -0.02}}, {"relaxed_in": "r2SCAN", "place": "the second atomic layer of Si", "sort": "in place of Si", "height_over_the_boundary_A": -1.9, "neighbours": "3 Si at 2.56 to 2.67 Å and 1 Ti at 2.83 Å", "replaces_atom": 141, "counts_as_the_interface": true, "energy_eV": {"r2SCAN": 0.2}, "electron_barrier_shift_eV": {"r2SCAN": -0.09}}, {"relaxed_in": "r2SCAN", "place": "the second atomic layer of Si", "sort": "in place of Si", "height_over_the_boundary_A": -1.7, "neighbours": "5 Si at 2.60 to 3.29 Å and 2 Ti at 3.56 to 3.67 Å", "replaces_atom": 129, "counts_as_the_interface": true, "energy_eV": {"r2SCAN": 0.32}, "electron_barrier_shift_eV": {"r2SCAN": -0.14}}, {"relaxed_in": "r2SCAN", "place": "the first atomic layer of Si", "sort": "in place of Si", "height_over_the_boundary_A": -0.6, "neighbours": "4 Si at 2.55 to 3.06 Å and 3 Ti at 2.80 to 3.11 Å", "replaces_atom": 150, "counts_as_the_interface": true, "energy_eV": {"r2SCAN": 0.24}, "electron_barrier_shift_eV": {"r2SCAN": -0.1}}, {"relaxed_in": "r2SCAN", "place": "the first atomic layer of Si", "sort": "in place of Si", "height_over_the_boundary_A": -0.6, "neighbours": "2 Si at 2.56 to 2.66 Å and 3 Ti at 2.75 to 3.02 Å", "replaces_atom": 130, "largest_move_of_another_atom_A": 1.2, "counts_as_the_interface": true, "energy_eV": {"r2SCAN": 0.0, "HSE06": 0.0}, "electron_barrier_shift_eV": {"r2SCAN": 0.0, "HSE06": -0.01}}, {"relaxed_in": "r2SCAN", "place": "the interior of C54-TiSi₂", "sort": "in place of Si", "height_over_the_boundary_A": 6.8, "neighbours": "5 Ti at 2.62 to 2.85 Å and 3 Si at 2.65 to 2.81 Å", "replaces_atom": 191, "counts_as_the_interface": false, "energy_eV": {"r2SCAN": 1.09}}, {"relaxed_in": "r2SCAN", "place": "the interior of C54-TiSi₂", "sort": "in place of Si", "height_over_the_boundary_A": 9.7, "neighbours": "5 Ti at 2.60 to 2.84 Å and 3 Si at 2.67 to 2.81 Å", "replaces_atom": 194, "counts_as_the_interface": false, "energy_eV": {"r2SCAN": 1.08, "HSE06": 1.05}}], "change_in_an_electrons_potential_energy": {"about": "In r²SCAN, with the dopant on that lowest site: the median over the other atoms in slices of 4 Å, against the deep atoms of Si.", "height_over_the_boundary_A": [-30, -26, -22, -18, -14, -10, -6, -2, 2, 6, 10, 14], "eV": [0.0, 0.0, 0.0, 0.0, 0.0, 0.0, -0.01, 0.0, 0.01, 0.0, 0.0, 0.0]}, "structures": {"about": "Cartesian positions in Å, both relaxed in r²SCAN. The doped one has the lowest site at the interface, and began from PET-MAD's relaxed structure. Atoms count from 1.", "cell": [[7.6993, 0.0, 0.0], [0.0, 11.5489, 0.0], [0.0, 0.0, 60.6625]], "boundary_z": 38.3, "held_atoms": [1, 2, 9, 10, 17, 18, 25, 26, 33, 34, 41, 42, 49, 50, 51, 52, 53, 54, 55, 56, 57, 58, 59, 60, 203, 204, 205, 206, 219, 220, 221, 222, 235, 236, 237, 238, 251, 252, 253, 254], "clean": ["Si 1.613 9.619 7.873", "Si 1.961 11.544 9.159", "Si 3.881 7.694 10.517", "Si 3.844 9.618 11.877", "Si 5.769 5.768 13.237", "Si 5.772 7.693 14.598", "Si 7.697 3.843 15.958", "Si 7.697 5.767 17.319", "Si 1.613 1.920 7.873", "Si 1.961 3.844 9.159", "Si 3.881 11.543 10.518", "Si 3.844 1.919 11.877", "Si 5.769 9.618 13.237", "Si 5.772 11.542 14.598", "Si 7.697 7.692 15.958", "Si 7.697 9.617 17.319", "Si 1.613 5.769 7.873", "Si 1.961 7.694 9.159", "Si 3.881 3.844 10.517", "Si 3.844 5.769 11.877", "Si 5.769 1.918 13.237", "Si 5.772 3.843 14.597", "Si 7.697 11.542 15.958", "Si 7.697 1.918 17.319", "Si 5.462 9.619 7.874", "Si 5.810 11.544 9.159", "Si 0.032 7.694 10.517", "Si 7.694 9.618 11.877", "Si 1.920 5.768 13.237", "Si 1.922 7.693 14.597", "Si 3.847 3.843 15.957", "Si 3.847 5.767 17.319", "Si 5.462 1.920 7.873", "Si 5.811 3.844 9.159", "Si 0.032 11.543 10.517", "Si 7.694 1.919 11.877", "Si 1.920 9.618 13.237", "Si 1.922 11.542 14.597", "Si 3.847 7.692 15.958", "Si 3.847 9.617 17.319", "Si 5.462 5.769 7.874", "Si 5.810 7.694 9.159", "Si 0.032 3.844 10.517", "Si 7.694 5.769 11.877", "Si 1.920 1.918 13.237", "Si 1.922 3.843 14.597", "Si 3.847 11.542 15.958", "Si 3.847 1.918 17.318", "H 0.140 9.620 7.670", "H 2.180 9.618 6.500", "H 0.139 1.919 7.671", "H 2.179 1.920 6.500", "H 0.139 5.769 7.670", "H 2.180 5.769 6.500", "H 6.028 9.619 6.500", "H 3.989 9.619 7.672", "H 3.989 1.919 7.672", "H 6.028 1.919 6.500", "H 6.028 5.769 6.500", "H 3.989 5.769 7.673", "Si 1.922 1.918 18.679", "Si 1.922 3.842 20.042", "Si 3.847 11.541 21.400", "Si 3.848 1.915 22.763", "Si 5.773 9.617 24.120", "Si 5.771 11.537 25.488", "Si 7.699 7.697 26.848", "Si 7.698 9.619 28.219", "Si 1.932 5.773 29.555", "Si 1.918 7.683 30.941", "Si 3.842 3.825 32.275", "Si 1.922 5.766 18.680", "Si 1.922 7.691 20.041", "Si 3.847 3.842 21.404", "Si 3.848 5.766 22.766", "Si 5.772 1.914 24.126", "Si 5.774 3.837 25.489", "Si 7.696 11.537 26.847", "Si 0.001 1.908 28.211", "Si 1.924 9.614 29.587", "Si 1.938 11.531 30.966", "Si 3.855 7.686 32.285", "Si 1.922 9.616 18.680", "Si 1.923 11.542 20.039", "Si 3.847 7.690 21.402", "Si 3.847 9.617 22.761", "Si 5.773 5.765 24.128", "Si 5.775 7.696 25.483", "Si 0.002 3.836 26.849", "Si 0.001 5.767 28.201", "Si 1.923 1.901 29.579", "Si 1.928 3.847 30.904", "Si 3.872 0.005 32.345", "Si 5.771 1.918 18.679", "Si 5.771 3.842 20.041", "Si 7.696 11.542 21.398", "Si 7.696 1.914 22.763", "Si 1.921 9.619 24.119", "Si 1.923 11.538 25.488", "Si 3.843 7.698 26.831", "Si 3.843 9.607 28.213", "Si 5.761 5.772 29.539", "Si 5.775 7.672 30.925", "Si 7.695 3.896 32.238", "Si 5.772 5.767 18.680", "Si 5.772 7.691 20.041", "Si 7.696 3.840 21.403", "Si 7.696 5.765 22.763", "Si 1.922 1.913 24.123", "Si 1.921 3.838 25.482", "Si 3.847 11.536 26.853", "Si 3.846 1.913 28.212", "Si 5.768 9.608 29.574", "Si 5.761 11.537 30.927", "Si 7.689 7.646 32.308", "Si 5.771 9.616 18.679", "Si 5.771 11.542 20.038", "Si 7.696 7.691 21.402", "Si 7.696 9.619 22.759", "Si 1.921 5.765 24.123", "Si 1.918 7.695 25.477", "Si 3.844 3.836 26.844", "Si 3.842 5.775 28.182", "Si 5.775 1.917 29.570", "Si 5.760 3.863 30.905", "Si 7.678 11.518 32.282", "Si 3.830 5.750 33.620", "Si 5.869 1.981 35.017", "Si 5.734 3.862 36.501", "Si 0.124 11.241 37.838", "Si 3.899 9.591 33.672", "Si 5.705 5.711 35.012", "Si 5.696 7.583 36.441", "Si 7.649 4.513 37.838", "Si 3.860 1.950 33.712", "Si 5.806 9.567 35.093", "Si 5.909 0.021 36.325", "Si 0.091 7.155 37.721", "Si 0.005 5.739 33.724", "Si 1.812 1.990 34.929", "Si 1.864 3.818 36.444", "Si 3.823 0.622 37.142", "Si 7.676 9.575 33.644", "Si 1.980 5.737 35.074", "Si 1.965 7.712 36.377", "Si 3.824 2.926 37.617", "Si 7.666 1.963 33.528", "Si 1.930 9.582 34.946", "Si 1.792 0.007 36.178", "Si 3.771 7.650 37.939", "Ti 1.725 3.331 39.183", "Ti 4.665 9.131 40.071", "Si 3.154 7.198 40.528", "Si 3.262 5.378 38.974", "Si 2.482 4.306 41.379", "Ti 2.464 0.499 42.938", "Ti 5.565 6.344 43.834", "Si 4.046 4.374 44.209", "Si 4.740 5.311 41.680", "Si 3.982 2.467 42.602", "Ti 5.539 0.287 39.170", "Ti 0.909 6.141 40.026", "Si 6.990 4.340 40.477", "Si 7.066 2.334 39.066", "Si 6.293 1.379 41.383", "Ti 6.310 9.157 42.975", "Ti 1.717 3.456 43.843", "Si 0.180 1.515 44.238", "Si 0.859 2.430 41.706", "Si 0.127 11.156 42.688", "Ti 1.539 9.011 39.182", "Ti 4.736 3.364 40.068", "Si 3.208 1.419 40.447", "Si 3.116 11.001 39.068", "Si 2.390 10.050 41.391", "Ti 2.454 6.279 42.959", "Ti 5.562 0.557 43.862", "Si 4.027 10.153 44.234", "Si 4.690 11.066 41.708", "Si 3.981 8.251 42.633", "Ti 5.570 6.324 39.160", "Ti 0.888 0.459 40.163", "Si 7.080 10.033 40.670", "Si 6.706 9.175 38.554", "Si 6.286 7.250 41.322", "Ti 6.304 3.389 42.945", "Ti 1.711 9.206 43.854", "Si 0.184 7.255 44.225", "Si 0.868 8.129 41.669", "Si 0.132 5.358 42.611", "Si 3.283 1.521 45.115", "Ti 3.290 9.270 46.703", "Ti 6.403 3.544 47.595", "Si 4.872 1.588 47.964", "Si 5.558 2.528 45.438", "Si 4.819 11.232 46.355", "Si 4.126 10.286 48.872", "Ti 4.119 6.479 50.450", "Ti 7.243 0.750 51.350", "Si 5.714 10.343 51.711", "Si 6.411 11.287 49.181", "Si 5.654 8.439 50.104", "Si 4.971 7.536 52.580", "Ti 4.974 3.731 54.163", "Si 7.246 8.537 52.907", "Si 6.501 5.692 53.809", "Si 7.137 10.178 45.141", "Ti 7.141 6.381 46.703", "Ti 2.553 0.657 47.596", "Si 1.024 10.248 47.968", "Si 1.709 11.179 45.443", "Si 0.969 8.343 46.348", "Si 0.275 7.399 48.870", "Ti 0.271 3.592 50.449", "Ti 3.393 9.412 51.350", "Si 1.865 7.455 51.710", "Si 2.560 8.399 49.181", "Si 1.805 5.549 50.106", "Si 1.121 4.649 52.580", "Ti 1.124 0.843 54.163", "Si 3.396 5.649 52.907", "Si 2.651 2.805 53.809", "Si 3.284 7.298 45.125", "Ti 3.294 3.498 46.695", "Ti 6.403 9.315 47.602", "Si 4.873 7.357 47.967", "Si 5.558 8.289 45.449", "Si 4.818 5.463 46.340", "Si 4.127 4.511 48.867", "Ti 4.120 0.705 50.452", "Ti 7.243 6.523 51.352", "Si 5.715 4.566 51.711", "Si 6.410 5.513 49.181", "Si 5.655 2.664 50.102", "Si 4.971 1.762 52.580", "Ti 4.974 9.505 54.163", "Si 7.246 2.762 52.907", "Si 6.501 11.466 53.809", "Si 7.133 4.417 45.113", "Ti 7.140 0.613 46.700", "Ti 2.555 6.428 47.599", "Si 1.020 4.477 47.970", "Si 1.712 5.407 45.443", "Si 0.973 2.573 46.355", "Si 0.277 1.624 48.869", "Ti 0.271 9.368 50.449", "Ti 3.395 3.637 51.348", "Si 1.866 1.680 51.710", "Si 2.560 2.625 49.179", "Si 1.805 11.325 50.103", "Si 1.121 10.423 52.580", "Ti 1.124 6.618 54.163", "Si 3.396 11.424 52.907", "Si 2.651 8.579 53.809"], "doped": ["Si 1.613 9.619 7.690", "Si 1.961 11.544 8.976", "Si 3.882 7.693 10.338", "Si 3.850 9.618 11.699", "Si 5.776 5.768 13.061", "Si 5.782 7.692 14.425", "Si 7.708 3.843 15.787", "Si 7.712 5.767 17.151", "Si 1.613 1.920 7.691", "Si 1.961 3.844 8.976", "Si 3.882 11.543 10.338", "Si 3.850 1.919 11.699", "Si 5.776 9.617 13.062", "Si 5.782 11.542 14.425", "Si 7.708 7.691 15.787", "Si 7.712 9.616 17.150", "Si 1.613 5.769 7.690", "Si 1.961 7.694 8.976", "Si 3.883 3.843 10.337", "Si 3.850 5.768 11.699", "Si 5.776 1.918 13.062", "Si 5.782 3.843 14.424", "Si 7.709 11.542 15.788", "Si 7.712 1.918 17.150", "Si 5.462 9.619 7.691", "Si 5.810 11.544 8.976", "Si 0.033 7.693 10.337", "Si 7.700 9.618 11.699", "Si 1.927 5.768 13.061", "Si 1.933 7.692 14.424", "Si 3.859 3.843 15.787", "Si 3.862 5.767 17.152", "Si 5.462 1.920 7.691", "Si 5.811 3.844 8.976", "Si 0.033 11.543 10.337", "Si 7.700 1.919 11.699", "Si 1.927 9.617 13.062", "Si 1.933 11.542 14.425", "Si 3.859 7.691 15.788", "Si 3.862 9.616 17.150", "Si 5.462 5.769 7.691", "Si 5.810 7.694 8.976", "Si 0.033 3.844 10.338", "Si 7.700 5.768 11.699", "Si 1.927 1.918 13.062", "Si 1.933 3.843 14.424", "Si 3.859 11.541 15.788", "Si 3.862 1.918 17.150", "H 0.140 9.620 7.487", "H 2.180 9.619 6.317", "H 0.139 1.919 7.488", "H 2.179 1.920 6.317", "H 0.139 5.769 7.487", "H 2.180 5.769 6.317", "H 6.028 9.619 6.317", "H 3.989 9.619 7.489", "H 3.989 1.920 7.489", "H 6.028 1.920 6.317", "H 6.028 5.769 6.318", "H 3.989 5.769 7.490", "Si 1.939 1.917 18.514", "Si 1.942 3.841 19.879", "Si 3.869 11.540 21.237", "Si 3.872 1.913 22.602", "Si 5.798 9.617 23.965", "Si 5.798 11.537 25.335", "Si 7.731 7.697 26.693", "Si 7.732 9.619 28.068", "Si 1.961 5.763 29.405", "Si 1.946 7.672 30.787", "Si 3.889 3.830 32.120", "Si 1.938 5.766 18.515", "Si 1.942 7.691 19.878", "Si 3.869 3.841 21.242", "Si 3.873 5.766 22.606", "Si 5.797 1.912 23.968", "Si 5.801 3.835 25.331", "Si 7.726 11.536 26.694", "Si 0.034 1.909 28.058", "Si 1.957 9.611 29.440", "Si 1.975 11.533 30.817", "Si 3.891 7.659 32.110", "Si 1.939 9.615 18.514", "Si 1.942 11.541 19.875", "Si 3.869 7.690 21.241", "Si 3.872 9.616 22.601", "Si 5.799 5.765 23.971", "Si 5.804 7.694 25.329", "Si 0.033 3.832 26.689", "Si 0.038 5.762 28.039", "Si 1.953 1.902 29.432", "Si 1.958 3.842 30.769", "Si 3.911 0.007 32.193", "Si 5.788 1.918 18.513", "Si 5.792 3.841 19.878", "Si 7.717 11.541 21.237", "Si 7.721 1.913 22.605", "Si 1.948 9.620 23.962", "Si 1.954 11.538 25.335", "Si 3.874 7.698 26.682", "Si 3.878 9.606 28.068", "Si 5.805 5.773 29.380", "Si 5.823 7.665 30.774", "Si 7.726 3.905 32.117", "Si 5.788 5.766 18.515", "Si 5.792 7.691 19.877", "Si 7.717 3.840 21.242", "Si 7.721 5.765 22.605", "Si 1.950 1.911 23.966", "Si 1.954 3.836 25.325", "Si 3.877 11.536 26.706", "Si 3.881 1.915 28.068", "Si 5.806 9.609 29.431", "Si 5.807 11.542 30.787", "Si 7.729 7.642 32.176", "Si 5.788 9.615 18.513", "Si 5.792 11.541 19.874", "Si 7.718 7.691 21.242", "Si 7.721 9.618 22.601", "Si 1.948 5.765 23.967", "Si 1.949 7.696 25.323", "Si 3.875 3.835 26.692", "Si 3.875 5.772 28.034", "Si 5.814 1.922 29.425", "Si 5.806 3.874 30.756", "Si 7.726 11.522 32.150", "Si 3.858 5.744 33.477", "Si 5.918 1.957 34.911", "Si 5.769 3.842 36.379", "Sb 0.230 10.934 37.685", "Si 3.941 9.563 33.474", "Si 5.714 5.693 34.886", "Si 5.709 7.577 36.294", "Si 7.700 4.557 37.671", "Si 3.929 1.961 33.560", "Si 5.821 9.524 34.912", "Si 5.826 -0.045 36.163", "Si 0.076 7.032 37.438", "Si 0.038 5.747 33.617", "Si 1.885 2.070 34.766", "Si 1.933 3.845 36.354", "Si 3.835 0.619 37.110", "Si 7.730 9.577 33.512", "Si 2.029 5.766 34.967", "Si 2.047 7.747 36.293", "Si 3.890 2.933 37.590", "Si 7.709 1.967 33.405", "Si 2.009 9.579 34.789", "Si 1.952 0.066 35.916", "Si 3.854 7.641 37.871", "Ti 1.708 3.339 39.146", "Ti 4.677 9.084 40.076", "Si 3.167 7.159 40.531", "Si 3.195 5.409 38.921", "Si 2.433 4.319 41.359", "Ti 2.454 0.501 42.915", "Ti 5.552 6.332 43.859", "Si 4.026 4.369 44.221", "Si 4.696 5.284 41.714", "Si 3.960 2.484 42.592", "Ti 5.510 0.430 39.158", "Ti 0.859 6.196 40.000", "Si 7.006 4.333 40.458", "Si 7.050 2.418 39.017", "Si 6.276 1.432 41.357", "Ti 6.301 9.174 42.938", "Ti 1.703 3.454 43.839", "Si 0.172 1.504 44.215", "Si 0.843 2.435 41.693", "Si 0.131 11.145 42.639", "Ti 1.690 8.936 39.116", "Ti 4.715 3.384 40.071", "Si 3.191 1.439 40.426", "Si 3.174 11.006 39.061", "Si 2.381 10.048 41.356", "Ti 2.448 6.278 42.958", "Ti 5.551 0.567 43.842", "Si 4.020 10.159 44.215", "Si 4.664 11.089 41.670", "Si 3.964 8.256 42.627", "Ti 5.530 6.226 39.239", "Ti 0.875 0.491 40.119", "Si 6.921 10.231 40.550", "Si 6.990 8.252 39.309", "Si 6.259 7.159 41.445", "Ti 6.295 3.394 42.944", "Ti 1.699 9.220 43.838", "Si 0.179 7.261 44.224", "Si 0.858 8.143 41.676", "Si 0.121 5.359 42.609", "Si 3.275 1.523 45.100", "Ti 3.285 9.277 46.694", "Ti 6.397 3.545 47.591", "Si 4.869 1.585 47.960", "Si 5.554 2.518 45.440", "Si 4.815 11.236 46.340", "Si 4.122 10.287 48.865", "Ti 4.116 6.480 50.447", "Ti 7.240 0.750 51.346", "Si 5.713 10.341 51.711", "Si 6.405 11.287 49.177", "Si 5.650 8.440 50.098", "Si 4.971 7.536 52.580", "Ti 4.974 3.731 54.163", "Si 7.246 8.537 52.907", "Si 6.501 5.692 53.809", "Si 7.126 10.186 45.115", "Ti 7.134 6.387 46.694", "Ti 2.548 0.657 47.587", "Si 1.018 10.251 47.960", "Si 1.702 11.184 45.429", "Si 0.964 8.350 46.341", "Si 0.270 7.402 48.863", "Ti 0.268 3.593 50.447", "Ti 3.392 9.412 51.348", "Si 1.863 7.455 51.709", "Si 2.556 8.400 49.178", "Si 1.800 5.552 50.101", "Si 1.121 4.649 52.580", "Ti 1.124 0.843 54.163", "Si 3.396 5.649 52.907", "Si 2.651 2.805 53.809", "Si 3.277 7.305 45.119", "Ti 3.287 3.495 46.693", "Ti 6.397 9.319 47.592", "Si 4.864 7.365 47.961", "Si 5.550 8.302 45.436", "Si 4.810 5.461 46.343", "Si 4.121 4.512 48.865", "Ti 4.118 0.706 50.448", "Ti 7.239 6.526 51.347", "Si 5.713 4.568 51.712", "Si 6.407 5.512 49.178", "Si 5.650 2.666 50.099", "Si 4.971 1.762 52.580", "Ti 4.974 9.505 54.163", "Si 7.246 2.762 52.907", "Si 6.501 11.466 53.809", "Si 7.130 4.411 45.112", "Ti 7.136 0.610 46.690", "Ti 2.548 6.430 47.596", "Si 1.016 4.475 47.964", "Si 1.703 5.412 45.438", "Si 0.964 2.573 46.345", "Si 0.271 1.626 48.863", "Ti 0.267 9.369 50.447", "Ti 3.392 3.637 51.346", "Si 1.865 1.680 51.709", "Si 2.555 2.624 49.176", "Si 1.803 11.325 50.098", "Si 1.121 10.423 52.580", "Ti 1.124 6.618 54.163", "Si 3.396 11.424 52.907", "Si 2.651 8.579 53.809"]}, "notes_on_the_results": {"warnings": ["In r²SCAN a site about halfway to the interior of Si differs from the like site there by −0.11 eV, so that reference depends on its depth or its neighbours."]}, "run_times": ["r²SCAN relaxation in our DFT code, 33 runs (254 atoms): 332 to 754 s each on 16 vCPUs (AMD EPYC).", "search of the dopant's sites with the learned potential PET-MAD (254 atoms): 1,872 s on 16 vCPUs (AMD EPYC).", "r²SCAN single point in our DFT code, 14 runs (254 atoms): 73 to 870 s each on 16 vCPUs (AMD EPYC).", "r²SCAN single point in our DFT code, 13 runs (254 to 508 atoms): 411 to 923 s each on 32 vCPUs (AMD EPYC).", "HSE06 single point in our DFT code, 10 runs (254 atoms): 142 to 588 s each on 32 vCPUs (AMD EPYC).", "r²SCAN relaxation in our DFT code, 5 runs (508 atoms): 629 to 993 s each on 32 vCPUs (AMD EPYC).", "run in our DFT code that needed a larger machine (508 atoms): 898 s on 32 vCPUs (AMD EPYC).", "r²SCAN single point in our DFT code (508 atoms): 1,114 s on 60 vCPUs (Intel Xeon).", "r²SCAN band edges of a bulk crystal in our DFT code, 2 runs (2 atoms): 5 s each on 16 vCPUs (AMD EPYC).", "HSE06 band edges of a bulk crystal in our DFT code (2 atoms): 7 s on 16 vCPUs (AMD EPYC)."]}